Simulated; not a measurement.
{"material": "Hf0.5Zr0.5O2 with Gd on 6.25% of the cation sites and compensating vacancies on 1.56% of the O sites, as a (001) film at -3% biaxial strain", "series": ["Hf0.5Zr0.5O2 with 2 X on cation sites and 1 anion vacancy, in a cell of 32 formula units, as a (001) film at -3% strain: the element X changes", "Hf0.5Zr0.5O2 with 2 Gd on cation sites and 1 anion vacancy, in a cell of 32 formula units, as a (001) film: the strain changes", "Fluorite oxides with 2 Gd on cation sites and 1 anion vacancy, in a cell of 32 formula units, as a (001) film at -3% strain: the host changes"], "method": "Plane-wave PAW DFT in our DFT code, with static nuclei, in a neutral periodic cell of 32 formula units, Hf15Zr15Gd2O63. Structures were searched with the learned potential PET-MAD, which also proposed the steps, and relaxed on r²SCAN+rVV10's forces at the k-point (¼, ¼, ¼). Values in r²SCAN, PBEsol and LDA are each relaxed again in that functional, on its own lattice, and HSE06's are single points on the r²SCAN+rVV10 structures. Energies, gaps and charges are taken on four k-points that include Γ, after a search for lower electronic states, which also tries spin in the main method, and in the others if the gap is narrow. A gap is between the last filled and the first empty level there, a defect's included. The smooth cutoff is centred at 570 eV, or 510 eV in HSE06. The film is a bulk cell with no surfaces, whose plane is held at this strain from the same composition's stress-free polar phase (positive is tensile). It can stretch and shear out of that plane. The polar phase's long axis is a, its polar and spacer layers alternate along b, and its polar axis is c. Space groups are those of the pure oxides. The starting state was tested for a plateau by relaxing its atoms further, towards 0.001 eV/Å, and then its cell if they moved, and any fall of over 0.5 meV per formula unit was kept. The reversed states and any minimum on a route weren't tested so. The cations are in one fixed quasi-random arrangement. The 4f shell of Gd is held in the core. Coordinations are Hoppe's effective ones, with their weighted bond lengths. The dopants' and vacancies' sites aren't searched again in the reversed state, so it can differ in energy. Uniform reversal is a climbing elastic band on which the rows of anions along c are held in step, as is the ions' net shift along a and b. The atoms are otherwise free. A barrier is its top over the starting state. That top wasn't tested for a second unstable direction, so a lower way may lie beside it. The polarisation is half the charge that a reversal moves along c, by Berry phases. Those phases, and the images' and the reversed state's energies, are at (¼, ¼, ¼). The steepest slope is the field along c at which the band's own path would run downhill throughout. Nothing is relaxed in a field, so it only estimates the intrinsic coercive field. Real films switch by nuclei and moving walls, at lower fields. The free path holds no atoms, and its barrier depends on the cell's size. It was searched with PET-MAD, on which its way between the saddles rests. The other methods have only the saddle that is highest in the main one.", "known_errors": ["The checks against measurements give mean differences, for r²SCAN+rVV10 unless another method is named. Our marks were set beforehand. A value's is in brackets, and changes between compositions or stresses have to be within 50% of their size, with 80% going the right way.", "The polarisation by the tetragonal route, against spontaneous ones inferred from Y-doped HfO2 films: 12% off on 3 values (mark 20%). This met our marks.", "That polarisation, against √3 times the remanent one of (111) HfO2 films with Ce, Y or Zr: 2.1 times as large on 5 values (mark 20%); the changes are 46% off; 2 of 2 go the right way. This missed our marks. A remanent value counts only the part of a film that is polar and switches.", "The steepest slope of a uniform reversal's energy against its polarisation, on the route where it's least, against the coercive fields along c of (111) HfO2 films with Ce, Y or Zr: 7.7 times as large on 5 values (mark 50%). This missed our marks. Films switch by nuclei and moving walls.", "Barriers have no measured values. Other dopants weren't checked, nor the effects of vacancies or strain.", "VASP's r²SCAN+rVV10 differs by 4% on 22 barriers (of 74 meV per formula unit on average).", "In undoped crystals, on 24 barriers (of 106 meV per formula unit on average), the differences from the RPA are 5% for r²SCAN+rVV10, 7% for r²SCAN, 5% for PBEsol, 9% for LDA and 12% for HSE06.", "The free path is searched twice, the second time harder, and the lower sound one is kept. ", "Our DFT code warns that the Berry phases' mesh is coarse, but 2×2×4 k-points changed 15 polarisations by 0.3% at most.", "Another quasi-random arrangement of the dopants changed 48 uniform barriers by 11% on average, and 37 meV per formula unit at most."], "doubts": ["Some of these results are doubtful; see the notes after them."], "starting_state": {"r²SCAN+rVV10": {"a_b_c_A": [5.111, 4.906, 5.203], "angles_deg": [89.6, 90.0, 90.0], "volume_per_cation_site_A3": 32.61, "by_element": {"Gd": {"coordination": 6.4, "bond_A": 2.273, "bader_charge_e": 2.19}, "Hf": {"coordination": 6.7, "bond_A": 2.108, "bader_charge_e": 2.72}, "Zr": {"coordination": 6.6, "bond_A": 2.118, "bader_charge_e": 2.68}, "O": {"coordination": 3.4, "bond_A": 2.116, "bader_charge_e": -1.35}}, "mean_anion_shifts_from_fluorite_A": {"tetragonal_along_a": 0.332, "polar_along_c": 0.295, "antipolar_along_c": 0.295}, "mean_stress_in_the_plane_GPa": -14.7}, "gap_eV": {"r²SCAN+rVV10": 3.79, "HSE06": 4.89}}, "uniform_reversal": {"by the tetragonal structure": {"motion": "The threefold oxygens go back through their fluorite sites, and the same layers end polar.", "barrier_meV_per_formula_unit": {"r²SCAN+rVV10": 52.2, "r²SCAN": 52.7, "PBEsol": 45.8, "LDA": 37.9, "HSE06": 47.2}, "polarisation_uC_per_cm2": {"r²SCAN+rVV10": 56.9, "r²SCAN": 55.6, "PBEsol": 56.9, "LDA": 57.4}, "steepest_slope_as_a_field_there_and_back_MV_per_cm": {"r²SCAN+rVV10": [11.3, 7.4], "r²SCAN": [11.3, 7.6], "PBEsol": [10.1, 6.8], "LDA": [8.9, 7.3]}, "reversed_state's_energy_meV_per_formula_unit": {"r²SCAN+rVV10": 26.8, "r²SCAN": 25.9, "PBEsol": 23.7, "LDA": 23.3}, "r²SCAN+rVV10": {"band": "It began as a straight one by the undistorted tetragonal structure, since a band by way of the relaxed tetragonal minimum was higher.", "anions'_mean_travel_against_the_cations_A": 0.569, "effective_charge_of_an_anion_over_that_travel_e": -2.07, "images": {"charge_switched_uC_per_cm2": [0.0, 6.8, 13.9, 21.6, 30.4, 41.8, 55.4, 69.6, 80.2, 88.2, 98.7, 106.8, 113.8], "energy_meV_per_formula_unit": [0.0, 6.5, 21.9, 37.3, 43.8, 36.9, 27.3, 35.3, 47.9, 52.0, 44.3, 32.2, 26.8], "largest_force_left_eV_per_A": 0.08}}, "top": {"r²SCAN+rVV10": {"a_b_c_A": [5.111, 4.906, 5.192], "angles_deg": [91.1, 90.1, 90.0], "volume_per_cation_site_A3": 32.54, "by_element": {"Gd": {"coordination": 6.9, "bond_A": 2.269, "bader_charge_e": 2.19}, "Hf": {"coordination": 6.6, "bond_A": 2.109, "bader_charge_e": 2.72}, "Zr": {"coordination": 6.7, "bond_A": 2.126, "bader_charge_e": 2.69}, "O": {"coordination": 3.4, "bond_A": 2.124, "bader_charge_e": -1.36}}, "mean_anion_shifts_from_fluorite_A": {"tetragonal_along_a": 0.256, "polar_along_c": -0.138, "antipolar_along_c": -0.108}, "mean_stress_in_the_plane_GPa": -15.3}, "gap_eV": {"r²SCAN+rVV10": 3.95, "HSE06": 5.07}}}, "with the layers changing roles": {"motion": "The spacer layers turn polar as the polar ones turn into spacers. Halfway is the Pbcn structure, or the tetragonal one where the antipolar shift vanishes.", "barrier_meV_per_formula_unit": {"r²SCAN+rVV10": 56.4, "r²SCAN": 55.7, "PBEsol": 49.9, "LDA": 44.2, "HSE06": 50.1}, "polarisation_uC_per_cm2": {"r²SCAN+rVV10": 58.4, "r²SCAN": 56.8, "PBEsol": 57.4, "LDA": 58.1}, "steepest_slope_as_a_field_there_and_back_MV_per_cm": {"r²SCAN+rVV10": [11.5, 7.8], "r²SCAN": [11.4, 7.3], "PBEsol": [10.5, 6.9], "LDA": [10.3, 7.8]}, "reversed_state's_energy_meV_per_formula_unit": {"r²SCAN+rVV10": 28.8, "r²SCAN": 28.1, "PBEsol": 27.8, "LDA": 28.9}, "antipolar_shift_near_halfway_A": {"r²SCAN+rVV10": 0.01, "r²SCAN": 0.01, "PBEsol": 0.01, "LDA": 0.01}, "r²SCAN+rVV10": {"anions'_mean_travel_against_the_cations_A": 0.584, "effective_charge_of_an_anion_over_that_travel_e": -2.06, "images": {"charge_switched_uC_per_cm2": [0.0, 5.4, 10.9, 16.5, 22.8, 29.6, 37.2, 45.5, 54.7, 65.4, 73.6, 81.0, 87.6, 94.3, 100.4, 106.0, 111.5, 116.7], "energy_meV_per_formula_unit": [0.0, 4.3, 15.0, 28.2, 39.5, 44.8, 42.0, 33.2, 26.2, 31.9, 44.7, 53.7, 56.4, 54.2, 49.0, 40.6, 32.6, 28.8], "largest_force_left_eV_per_A": 0.08}}, "top": {"r²SCAN+rVV10": {"a_b_c_A": [5.111, 4.906, 5.194], "angles_deg": [89.9, 90.6, 90.0], "volume_per_cation_site_A3": 32.56, "by_element": {"Gd": {"coordination": 7.0, "bond_A": 2.281, "bader_charge_e": 2.19}, "Hf": {"coordination": 6.6, "bond_A": 2.107, "bader_charge_e": 2.72}, "Zr": {"coordination": 6.7, "bond_A": 2.123, "bader_charge_e": 2.69}, "O": {"coordination": 3.4, "bond_A": 2.121, "bader_charge_e": -1.36}}, "mean_anion_shifts_from_fluorite_A": {"tetragonal_along_a": 0.259, "polar_along_c": -0.134, "antipolar_along_c": 0.129}, "mean_stress_in_the_plane_GPa": -15.7}, "gap_eV": {"r²SCAN+rVV10": 3.99, "HSE06": 5.11}}}, "across the cation planes": {"motion": "The threefold oxygens go on through a plane of cations, by the Pbcm structure. That moves charge the opposite way to the other two routes.", "barrier_meV_per_formula_unit": {"r²SCAN+rVV10": 109.7, "r²SCAN": 119.3, "PBEsol": 109.6, "LDA": 108.8, "HSE06": 130.8}, "polarisation_uC_per_cm2": {"r²SCAN+rVV10": 64.6, "r²SCAN": 65.5, "PBEsol": 65.3, "LDA": 66.5}, "steepest_slope_as_a_field_there_and_back_MV_per_cm": {"r²SCAN+rVV10": [17.9, 15.7], "r²SCAN": [18.1, 16.3], "PBEsol": [18.0, 15.9], "LDA": [19.1, 20.0]}, "reversed_state's_energy_meV_per_formula_unit": {"r²SCAN+rVV10": 2.4, "r²SCAN": 2.6, "PBEsol": 2.2, "LDA": 2.0}, "r²SCAN+rVV10": {"anions'_mean_travel_against_the_cations_A": 0.687, "effective_charge_of_an_anion_over_that_travel_e": -1.94, "images": {"charge_switched_uC_per_cm2": [0.0, 7.0, 15.7, 26.7, 38.7, 50.2, 64.2, 84.4, 103.1, 117.8, 129.2], "energy_meV_per_formula_unit": [0.0, 7.9, 37.6, 72.9, 99.7, 109.3, 83.5, 95.4, 62.7, 18.0, 2.4], "largest_force_left_eV_per_A": 0.05}}, "top": {"r²SCAN+rVV10": {"a_b_c_A": [5.111, 4.906, 5.189], "volume_per_cation_site_A3": 32.53, "by_element": {"Gd": {"coordination": 6.1, "bond_A": 2.284, "bader_charge_e": 2.18}, "Hf": {"coordination": 6.3, "bond_A": 2.099, "bader_charge_e": 2.7}, "Zr": {"coordination": 6.3, "bond_A": 2.117, "bader_charge_e": 2.67}, "O": {"coordination": 3.1, "bond_A": 2.105, "bader_charge_e": -1.35}}, "mean_anion_shifts_from_fluorite_A": {"tetragonal_along_a": 0.375, "polar_along_c": 0.564, "antipolar_along_c": 0.574}, "mean_stress_in_the_plane_GPa": -9.5}, "gap_eV": {"r²SCAN+rVV10": 3.73, "HSE06": 4.82}}}}, "easiest_uniform_route": {"r²SCAN+rVV10": "by the tetragonal structure", "r²SCAN": "by the tetragonal structure", "PBEsol": "by the tetragonal structure", "LDA": "by the tetragonal structure", "HSE06": "by the tetragonal structure"}, "lowest_free_path_found": {"search": "PET-MAD relaxed 14 paths, towards 3 reversed states. The one that was kept, by its r²SCAN+rVV10 top, began as the route across the cation planes, taken by single rows of oxygen. It has 9 high summits in PET-MAD, of which r²SCAN+rVV10 refined 4.", "barrier_meV_per_formula_unit": {"r²SCAN+rVV10": 24.7, "r²SCAN": 23.9, "PBEsol": 23.4, "LDA": 25.4, "HSE06": 25.0}, "PET-MAD": {"deepest_well_on_the_way_under_both_polar_states_meV_per_formula_unit": 32}, "r²SCAN+rVV10": {"barrier_eV_per_cell": 0.79, "barrier_over_the_lowest_uniform_one": 0.47, "rows_of_oxygen_at_the_top": {"under a fifth of the way": 0, "on their way": 1, "over four fifths of the way": 7}}, "top": {"r²SCAN+rVV10": {"a_b_c_A": [5.111, 4.906, 5.22], "angles_deg": [91.7, 90.3, 90.0], "volume_per_cation_site_A3": 32.71, "by_element": {"Gd": {"coordination": 6.5, "bond_A": 2.278, "bader_charge_e": 2.19}, "Hf": {"coordination": 6.6, "bond_A": 2.102, "bader_charge_e": 2.71}, "Zr": {"coordination": 6.6, "bond_A": 2.12, "bader_charge_e": 2.68}, "O": {"coordination": 3.3, "bond_A": 2.114, "bader_charge_e": -1.35}}, "mean_anion_shifts_from_fluorite_A": {"tetragonal_along_a": 0.277, "polar_along_c": 0.918, "antipolar_along_c": 0.916}, "mean_stress_in_the_plane_GPa": -14.3}, "gap_eV": {"r²SCAN+rVV10": 3.91, "HSE06": 5.01}}}, "changes": {"from": "Hf0.5Zr0.5O2 with Gd on 6.25% of the cation sites and compensating vacancies on 1.56% of the O sites, as a (001) film at 0% biaxial strain", "the barrier to uniform reversal by the tetragonal structure, in meV per formula unit": {"r²SCAN+rVV10": 2.2, "r²SCAN": 0.0, "PBEsol": -1.3, "LDA": -3.9, "HSE06": -0.8, "methods_agree_on_the_sign": "no"}, "the barrier to uniform reversal with the layers changing roles, in meV per formula unit": {"r²SCAN+rVV10": 5.8, "LDA": -1.5, "HSE06": 3.6, "methods_agree_on_the_sign": "too close to tell among these, but there is no value in r²SCAN and PBEsol", "note": "The other case's record lists a doubt on this."}, "the barrier to uniform reversal across the cation planes, in meV per formula unit": {"r²SCAN+rVV10": -35.6, "r²SCAN": -37.6, "PBEsol": -38.0, "LDA": -36.5, "HSE06": -43.7, "methods_agree_on_the_sign": "yes"}, "the barrier on the lowest free path found, in meV per formula unit": {"r²SCAN+rVV10": -9.0, "r²SCAN": -9.3, "PBEsol": -7.6, "LDA": -8.2, "HSE06": -9.8, "methods_agree_on_the_sign": "yes", "note": "The other case's record lists a doubt on this."}, "the polarisation that reverses by the tetragonal structure, in μC/cm²": {"r²SCAN+rVV10": 8.4, "r²SCAN": 8.9, "PBEsol": 7.9, "LDA": 6.6, "methods_agree_on_the_sign": "yes"}, "the polarisation that reverses across the cation planes, in μC/cm²": {"r²SCAN+rVV10": -1.6, "r²SCAN": -2.1, "PBEsol": -1.0, "LDA": 0.2, "methods_agree_on_the_sign": "too close to tell"}}, "r²SCAN+rVV10_structure_at_the_top_by_the_tetragonal_structure": {"cell_A": [[10.221, 0.0, 0.0], [0.0, 9.812, 0.0], [-0.014, -0.201, 10.382]], "fractional_positions": {"Gd": "0.9917 0.0040 0.0256; 0.2515 0.5049 0.2797", "Hf": "0.9869 0.0086 0.5321; 0.0026 0.2521 0.7798; 0.9930 0.5019 0.5271; 0.0133 0.7505 0.2774; 0.2360 0.2413 0.5337; 0.2374 0.7421 0.5301; 0.5144 0.2397 0.2843; 0.5037 0.2508 0.7788; 0.5091 0.5105 0.0126; 0.4899 0.5076 0.5262; 0.5118 0.7404 0.2776; 0.7540 0.0107 0.7781; 0.7348 0.2479 0.0336; 0.7380 0.2454 0.5325; 0.7395 0.7511 0.0305", "Zr": "0.0140 0.2438 0.2819; 0.9955 0.5082 0.0292; 0.0069 0.7468 0.7773; 0.2560 0.0014 0.2751; 0.2540 0.0019 0.7748; 0.2375 0.2399 0.0150; 0.2526 0.5037 0.7766; 0.2442 0.7495 0.0254; 0.4945 0.0040 0.0242; 0.4870 0.0070 0.5273; 0.5054 0.7515 0.7723; 0.7637 0.0078 0.2823; 0.7622 0.5057 0.2791; 0.7594 0.5101 0.7771; 0.7414 0.7457 0.5253", "O": "0.1446 0.1261 0.1547; 0.1100 0.1080 0.4030; 0.1342 0.1137 0.6515; 0.1144 0.1278 0.8947; 0.1116 0.3708 0.1349; 0.1537 0.3566 0.3993; 0.0884 0.3628 0.6380; 0.1518 0.3695 0.8844; 0.1384 0.6260 0.1421; 0.1056 0.6200 0.4070; 0.1396 0.6135 0.6522; 0.1096 0.6203 0.8992; 0.1039 0.8674 0.1447; 0.1751 0.8533 0.3774; 0.0841 0.8582 0.6239; 0.1546 0.8653 0.8816; 0.3886 0.1623 0.1446; 0.3598 0.1413 0.4037; 0.3861 0.1368 0.6546; 0.3592 0.1265 0.8969; 0.4214 0.3938 0.3700; 0.3409 0.3890 0.6298; 0.3960 0.3763 0.9047; 0.3953 0.6191 0.1405; 0.3694 0.6497 0.4061; 0.3874 0.6352 0.6490; 0.3634 0.6293 0.8947; 0.3420 0.9007 0.1207; 0.4246 0.9037 0.3624; 0.3369 0.8910 0.6247; 0.4032 0.8850 0.8783; 0.6382 0.1102 0.1506; 0.6142 0.1088 0.4048; 0.6342 0.1185 0.6527; 0.6048 0.1281 0.8998; 0.5734 0.3597 0.1296; 0.6718 0.3500 0.3743; 0.5864 0.3619 0.6309; 0.6513 0.3766 0.8876; 0.6471 0.6130 0.1465; 0.6115 0.6066 0.3984; 0.6391 0.6155 0.6476; 0.6126 0.6286 0.8956; 0.5802 0.8508 0.1224; 0.6691 0.8483 0.3674; 0.5844 0.8603 0.6249; 0.6540 0.8759 0.8871; 0.8813 0.1487 0.1566; 0.8636 0.1420 0.4052; 0.8862 0.1432 0.6503; 0.8504 0.1498 0.8949; 0.8395 0.3968 0.1224; 0.9160 0.3975 0.3736; 0.8380 0.3948 0.6268; 0.9082 0.4002 0.8761; 0.8940 0.6402 0.1499; 0.8615 0.6394 0.3990; 0.8898 0.6396 0.6468; 0.8593 0.6439 0.9002; 0.8356 0.8885 0.1349; 0.9197 0.8977 0.3766; 0.8276 0.9038 0.6166; 0.9019 0.8963 0.8569"}}, "notes_on_the_results": {"doubts": ["In PET-MAD the free path passes through a structure 32 meV per formula unit below both polar states. The barrier that is given counts from the start, and the climb out of that structure is larger."]}, "run_times": ["tighter r²SCAN+rVV10 relaxations of the phases in our DFT code, 6 runs (95 atoms): 45 to 137 s each on 8 vCPUs (AMD EPYC, Intel Xeon).", "one route's r²SCAN+rVV10 relaxations and elastic bands in our DFT code, with starts and steps from PET-MAD, 4 runs (95 atoms): 670 to 2,046 s each on 8 vCPUs (AMD EPYC, Intel Xeon).", "a search for paths with PET-MAD, and its r²SCAN+rVV10 saddles in our DFT code, 2 runs (95 atoms): 1,281 to 2,783 s each on 16 vCPUs (AMD EPYC, Intel Xeon).", "r²SCAN+rVV10 single points in our DFT code, with a search for lower electronic states and Bader charges (95 atoms): 2,859 s on 8 vCPUs (Intel Xeon).", "the phases, bands and saddle relaxed again in r²SCAN, in our DFT code, with steps from PET-MAD (95 atoms): 3,643 s on 8 vCPUs (Intel Xeon).", "tighter r²SCAN relaxations of the phases in our DFT code (95 atoms): 268 s on 8 vCPUs (AMD EPYC).", "r²SCAN single points in our DFT code, with a search for lower electronic states (95 atoms): 773 s on 8 vCPUs (AMD EPYC).", "the phases, bands and saddle relaxed again in PBEsol, in our DFT code, with steps from PET-MAD (95 atoms): 2,848 s on 8 vCPUs (Intel Xeon).", "tighter PBEsol relaxations of the phases in our DFT code (95 atoms): 196 s on 8 vCPUs (Intel Xeon).", "PBEsol single points in our DFT code, with a search for lower electronic states (95 atoms): 556 s on 8 vCPUs (Intel Xeon).", "the phases, bands and saddle relaxed again in LDA, in our DFT code, with steps from PET-MAD (95 atoms): 3,345 s on 8 vCPUs (Intel Xeon).", "tighter LDA relaxations of the phases in our DFT code (95 atoms): 334 s on 8 vCPUs (Intel Xeon).", "LDA single points in our DFT code, with a search for lower electronic states (95 atoms): 491 s on 8 vCPUs (AMD EPYC).", "HSE06 single points in our DFT code, with a search for lower electronic states (95 atoms): 6,244 s on 16 vCPUs (Intel Xeon).", "r²SCAN+rVV10 single points in our DFT code, with a search for lower electronic states and Berry phases (95 atoms): 9,624 s on 8 vCPUs (Intel Xeon).", "r²SCAN single points in our DFT code, with a search for lower electronic states and Berry phases (95 atoms): 5,885 s on 8 vCPUs (Intel Xeon).", "PBEsol single points in our DFT code, with a search for lower electronic states and Berry phases (95 atoms): 2,429 s on 8 vCPUs (Intel Xeon).", "LDA single points in our DFT code, with a search for lower electronic states and Berry phases (95 atoms): 1,479 s on 8 vCPUs (AMD EPYC)."]}